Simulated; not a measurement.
{"formula": "Pb3O4", "space_group": "P4_2/mbc", "property": "the band gap in LAK, TASK, mTASK or HLE17, semilocal stand-ins for a hybrid", "method": {"name": "a meta-GGA made for gaps, starting from the crystal as relaxed in r²SCAN", "program": "VASP 6.6.1", "settings": {"functional": "LAK"}, "run_in": "LAK", "in_general": "Each meta-GGA is self-consistent on the ground state's structure and magnetic order, without spin–orbit coupling. Against measured gaps, our mean signed errors for s–p semiconductors and for insulators over 4.5 eV were: TASK +0.1 and −0.5 eV, mTASK +0.4 and +0.5, LAK −0.2 and −2.4, HLE17 −0.3 and −1.7, and r²SCAN −0.6 and −2.5. All were low for oxides with empty d shells, and TASK averaged −0.7 in oxides and fluorides. VASP gives the levels, and our own scripts find the band edges. Any check in GPAW calls Libxc through a wrapper of our own for LAK and HLE17, and makes some of its PAW files afresh."}, "values": {"band_gap_in_LAK_in_eV": 1.6, "excess_of_the_least_direct_gap_over_the_band_gap_in_LAK_in_eV": 0.08}, "structure": {"cell": {"a": 8.902, "c": 6.631}, "sites": [["Pb", "4d", 0, 0.5, 0.25], ["Pb", "8h", 0.1453, 0.1641, 0], ["O", "8g", 0.3289, 0.8289, 0.25], ["O", "8h", 0.0945, 0.6342, 0]], "relaxed_in": "r²SCAN", "starting_structure": "a measured one from the Crystallography Open Database"}, "notes_on_the_results": {"notes": ["Band gap in LAK, by VASP, on the structure that r²SCAN gave: 1.60 eV, indirect, from M to Γ. The least direct gap is 1.68 eV, at Γ.", "Band gap in r²SCAN itself, by our DFT code in the ground state: 1.52 eV, indirect, from M to Γ."]}, "run_times": {"this_calculation": ["VASP, LAK ground state and band-edge search (28 atoms, 16 k-points): 21 min on 16 vCPUs (AMD EPYC)."]}}